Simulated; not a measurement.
{"formula": "ScZr2Sn2", "space_group": "P4/mbm", "property": "electric field gradients and quadrupole couplings", "method": {"name": "r²SCAN", "program": "dft", "known_error": "In our tests on 74 crystals, none a known magnet or with a U, 83 quadrupole couplings lay typically 10% from the measured ones, but small ones can be far off, and in four salts with nearly degenerate d orbitals Fe's Mössbauer splittings were mostly 1.6 to 3 times too large."}, "notes": ["The gradients are for atoms at rest. Vzz is the tensor's principal value of largest size. A coupling is the size of eQVzz/h, for the isotope's tabulated quadrupole moment Q (Stone, IAEA, INDC(NDS)-0833, 2021).", "Spin–orbit coupling is left out, which can move the gradients at and beside Sn. In our tests it moved some heavy elements' by next to nothing, and Bi's in Bi₂Se₃ by over half.", "The gradients are those of the magnetic state, whose order, uneven filling of the orbitals or slight distortion can give a site a gradient or an asymmetry that the structure's symmetry forbids. Where it makes a site's atoms differ, the largest is given. An NQR line leaves out the hyperfine field of that order, which would split it."], "caution": "Some of these results are doubtful; see the notes after them.", "values": {"sites": {"Sc": {"Vzz_1e21_V_per_m2": 0.5, "asymmetry": 0.0, "Vzz_axis": "along c", "isotope": "45Sc", "quadrupole_coupling_size_MHz": 2.68, "highest_NQR_line_MHz": 0.575}, "Zr": {"Vzz_1e21_V_per_m2": 2.49, "asymmetry": 0.31, "isotope": "91Zr", "quadrupole_coupling_size_MHz": 10.6, "highest_NQR_line_MHz": 3.12}, "Sn": {"Vzz_1e21_V_per_m2": 8.86, "asymmetry": 0.15}}}, "structure": {"cell": {"a": 7.647, "c": 3.955}, "sites": [["Sc", "2a", 0, 0, 0], ["Zr", "4h", 0.1625, 0.6625, 0.5], ["Sn", "4g", 0.3615, 0.8615, 0]], "relaxed_in": "r²SCAN", "starting_structure": "a calculated one from the Alexandria database"}, "ground_state": {"method": "r²SCAN", "program": "dft", "energy_above_hull_meV_per_atom": 92, "magnetic_order": "antiferromagnetic", "kind_of_order_is_decided_in_this_method": false}, "notes_on_the_results": {"notes": ["At Zr and Sn, a coarser mesh of k-points may change the gradient by up to a quarter, or by 0.04 × 10²¹ V/m² where it is small.", "The remaining notes are on the crystal's structure and ground state.", "The magnetic order is undecided, since the lowest states are too close to rank with confidence. DFT often gives a metal weak moments that the real one lacks, so this one's may not be real."]}, "run_times": {"this_property": ["r²SCAN single point with electric field gradients, 2 runs (10 atoms, spin-polarised): 2.4 min (784 k-points) and 4.0 min (1,782 k-points) on 16 vCPUs (Intel Xeon)."]}}